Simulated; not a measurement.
{"formula": "Rb2SnCl4F2", "space_group": "C2/m", "property": "spin–orbit splittings at the band edges", "method": {"name": "r²SCAN with spin–orbit coupling", "program": "dft", "known_error": "In our tests on 11 semiconductors with no atom heavier than tellurium, r²SCAN's split-off energies were typically 5% under the measured ones (in Carrier and Wei, arXiv:cond-mat/0403409), while its gaps are usually too narrow, and its spin splittings have had only one test against measurement (Sakano et al., arXiv:1205.3005)."}, "notes": ["The bands, and so the gap, were made self-consistent with spin–orbit coupling, with no atom moved.", "The crystal has an inversion, which with time reversal keeps every level twofold, so no band's spins are split.", "The remaining notes are on the crystal's structure and ground state.", "The gap of a halide in r²SCAN+rVV10 is typically 25 to 35% too narrow, by our tests."], "values": {"r²SCAN_gap_without_the_coupling_eV": 3.95, "r²SCAN_gap_with_the_coupling_eV": 3.95, "valence_top_at": "Γ", "conduction_bottom_at": "Γ", "valence_spin_splitting_meV": 0, "valence_spin_splitting_coefficient_α_eV_Å": 0, "conduction_spin_splitting_meV": 0, "conduction_spin_splitting_coefficient_α_eV_Å": 0}, "structure": {"cell": {"a": 11.274, "b": 7.011, "c": 5.647, "beta": 101.52}, "sites": [["Rb", "4i", 0.3305, 0, 0.6745], ["Sn", "2a", 0, 0, 0], ["Cl", "8j", 0.0967, 0.2485, 0.8032], ["F", "4i", 0.1419, 0, 0.2708]], "relaxed_in": "r²SCAN+rVV10", "starting_structure": "a calculated one from the Alexandria database"}, "ground_state": {"method": "r²SCAN+rVV10", "program": "dft", "energy_above_hull_meV_per_atom": 34, "magnetic_order": "none"}, "notes_on_the_results": {"notes": ["Without the coupling, neither edge is a threefold level that lies clear of the other bands, so no split-off energy is given."]}, "run_times": {"this_property": ["r²SCAN single point, 2 runs (9 atoms): 11 s (48 k-points) and 19 s (192 k-points) on 4 vCPUs (Intel Xeon).", "r²SCAN single point with band energies, 2 runs (9 atoms, 48 k-points): 8 s (bands at 15 k-points) and 20 s (bands at 78 k-points) on 4 vCPUs (Intel Xeon).", "r²SCAN+SOC single point with band energies (9 atoms, 48 k-points, with a search for the band edges over many further k-points): 12 s on 16 vCPUs (Intel Xeon).", "Together these used 7.1 vCPU-minutes."]}}